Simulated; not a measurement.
{"series": "Guests put into the same voids of amorphous Ti₃₇Al₂₇C₃₆, in which only the guest changes", "guest": "Rh", "host": "amorphous Ti₃₇Al₂₇C₃₆", "what": "One extra Rh atom, put in turn into each cell's roomiest void and the roomiest that lies 4.5 Å or more from that, and the lowest way that was found out of the place in which it comes to rest. That can be the site of a host atom, which it has pushed away. These are single hops, often uphill or with neighbours moving too, and not a path across the film.", "method": "Plane-wave PAW DFT in our DFT code, in neutral cells at the host's own lattice, with a Gaussian smearing of 0.1 eV and no vibrational terms. r²SCAN relaxed the atoms to about 0.025 eV/Å, and ran climbing-image elastic bands to 0.06, at the one k-point (¼, ¼, ¼) and without the program's default test that a top has only one unstable direction. Its energies are single points with a search for lower electronic states, on a shifted 2×2×2 mesh, with a smooth cutoff centred on 510 eV, and are extrapolated to no smearing. PBEsol and RPBE have the same structures, scaled to the host's volume in that functional, with no relaxation or search of their own, so a very low barrier can come out negative. They start from r²SCAN's state, or for a foreign guest from V to Ni afresh, with a moment on it.", "search": "The learned potential PET-MAD-S 1.6 let the guest fall, up to six times, to any lower state that it found within 2 Å or behind a barrier under 0.3 eV. It then pulled it in up to 16 directions until it rested in a well 2 Å or more away, and relaxed up to six of those paths. r²SCAN ran up to four of the lowest. From r²SCAN's start, another learned potential then made bands to up to 32 points around the guest, and r²SCAN ran up to three of the lowest. Where r²SCAN met a lower start, both searches proposed again from there, for up to six rounds in all. r²SCAN's lowest band from the last start that moves the guest 1.8 Å or more is given, with any that ends in a well preferred.", "definitions": "The solution energy is the cell's with the guest, less the host's and that of an atom of the guest's element. Where the host relaxed to a lower state once the guest was taken out, that state is the reference (host_settled_by_eV). The barrier is the path's top over its start, and the top over the element is the sum of those two. Any settling of the glass along the path counts in its top and end. Where the guest's resting place includes the chief moves of a still lower state, which the same cell reached once a guest was taken out in another run, that one is the reference (host_settled_in_another_run_by_eV). An element's reference is its crystal, relaxed in each functional: face-centred cubic Rh. A rate is (kT/h) exp(−barrier/kT), with that prefactor assumed, for a guest that is already at the start. It ignores the hop back, and so is no rate of diffusion. Neighbours lie within 0.45 Å of the sum of the two covalent radii. Charges and volumes are Bader's, and are null where the program warned of unstable basins at or beside the guest, and for Be, whose charges proved erratic. Moments are Hirshfeld's, and in a host that is otherwise no magnet a small one on the cell alone may be an artefact. atoms_near lists those within 3.6 Å of the guest, by their x, y and z from it in Å. band is at the one k-point, and gives each image's distance of the guest from its start in Å, and its energy in eV. Of the other bands, an unfinished one was usually stopped as too high, so its top is no saddle, and one to no well ends under 0.05 eV below its top. band's_warnings are the program's own codes. estimated_change_at_a_relaxed_volume_eV comes from the pressures and the bulk modulus, and isn't included in any value.", "lab_check": "This missed its check. It rests on three loose measurements of Cu's activation energy, with a mark of 25% on average. The last probably includes the energy of solution, and our mean top over the element is 58% under it. We found no value that we could use for amorphous Ta–N, Ta–Si–N, Ti–Si–N, W–N or a carbide. In 32 scored cases in metallic glasses the same barrier was on average 53% off, and too low in all. So these single hops' barriers and rates shouldn't be taken for those of long-range diffusion. No solution energy was checked.", "known_errors": "Sites differ, so in nitrides and carbides a case's mean solution energy has a standard error of about 0.24 eV (34% of its typical size), and its mean barrier one of 0.23 eV (18%). In other hosts those are 0.16 eV (26%) and 0.18 eV (16%). A missed path leaves a barrier too high, and a missed site leaves a solution energy too high and usually its barrier too low. A settling of the glass that no run exposed counts as binding, and leaves a solution energy too low. The later rounds of the search lowered the first round's top by over 0.1 eV in 161 of 791 voids. In 5% of hops the motion across the top is chiefly the host's, so the barrier of the guest's own step may differ. In 15 cases, a search twice as hard from another seed moved 90 solution energies by a mean of 0.24 eV (31% of their mean size): 22 down and 14 up by over 0.1 eV, and at worst by 2.0. It moved 88 barriers by a mean of 0.29 eV (22% of their mean size): 22 down and 24 up by over 0.1 eV, and at worst by 2.5. It moved those 15 cases' mean barriers by a mean of 0.16 eV (12% of their mean size). Going from the one k-point to the mesh moved 1309 barriers of voids and vacancies by a mean of 0.05 eV (5% of their mean size), and a 3×3×3 mesh then moved 16 voids' barriers by a mean of 0.02 eV (1% of their mean size). VASP's r²SCAN, on the same structures, differed from 23 barriers by a mean of 0.005 eV (0.5% of their mean size). The test of a top's order left 13 voids' barriers unchanged, 12 of them in metallic glasses. Three more, in trial cells of nitrides, gave no comparison, as the repeat found a lower start. No larger cell was tried.", "the_host": {"cells": "3 periodic cells with no surface, chosen from four or five for a low energy and no strong Bragg peak, though so small a cell can be partly ordered or demixed. Learned potentials quenched them from the melt (NEP89, under 1 GPa, at about 8 and 10 K/ps; PET-MAD-S 1.6 at about 200 K/ps). The learned PET-MAD-S 1.6 annealed each briefly and kept whichever of 550 or more local disturbances, swaps of unlike atoms among them, lowered it, and r²SCAN relaxed it to about zero stress. Such a glass can still settle further, and a deposited film can be more porous, less pure or crystalline.", "atoms_in_a_cell": {"Al": 30, "C": 40, "Ti": 40}, "in_r²SCAN_without_spin": {"density_g_cm3": 3.9, "one_cell's_rough_bulk_modulus_GPa": 140, "states_at_the_Fermi_level_per_eV_and_atom": 0.38}}, "voids": [{"cell": 1, "doubts": ["Some of these results are doubtful; see the notes after them."], "top_over_the_element_eV": {"r²SCAN": -1.42, "PBEsol": -1.33, "RPBE": -1.22}, "in_r²SCAN": {"start's_distance_from_the_void_Å": 2.1, "at_the_start": {"neighbours": {"Al": {"count": 5, "shortest_Å": 2.35, "mean_Å": 2.64}, "C": {"count": 1, "shortest_Å": 2.27, "mean_Å": 2.27}, "Ti": {"count": 5, "shortest_Å": 2.66, "mean_Å": 2.78}}, "charge_e": null, "moment_μB": 0.0, "cell's_moment_μB": 0.3, "atoms_near": "C 1.70 -1.47 0.33; Al 2.18 0.69 0.54; Al -1.22 -1.73 1.25; Al -0.67 0.73 2.36; Ti 0.12 -2.33 -1.27; Ti -1.66 0.08 -2.08; Ti 0.68 2.19 -1.48; Al -2.74 0.27 0.37; Ti -1.20 2.63 0.17; Ti 1.24 -1.28 2.37; Al 1.05 0.05 -2.84; Ti 2.99 -1.30 -1.27; C -1.62 2.47 -1.98; C -1.57 -2.05 -2.45"}, "host_atoms_displaced_over_1_Å_at_the_start": {"Al": 1}, "rise_in_the_cell's_pressure_on_insertion_GPa": 0.91, "estimated_change_at_a_relaxed_volume_eV": {"solution_energy": -0.02, "barrier": 0.0}, "at_the_top": {"neighbours": {"Al": {"count": 4, "shortest_Å": 2.38, "mean_Å": 2.54}, "C": {"count": 1, "shortest_Å": 2.35, "mean_Å": 2.35}, "Ti": {"count": 5, "shortest_Å": 2.64, "mean_Å": 2.77}}, "charge_e": null, "moment_μB": 0.0, "atoms_near": "C 1.84 -1.46 0.19; Al 2.26 0.65 0.35; Al -1.10 -1.88 1.30; Al -0.60 0.69 2.40; Ti -1.51 0.05 -2.16; Al -2.62 0.35 0.30; Ti 0.29 -2.36 -1.30; Ti -0.86 2.56 0.30; Ti 0.77 2.23 -1.64; Ti 1.32 -1.28 2.23; Al 1.20 0.05 -2.86; C -1.42 -2.07 -2.48; C -1.43 2.47 -2.11"}, "moving_most_across_the_top": "C, 4.1 Å from the guest", "at_the_end": {"neighbours": {"Al": {"count": 6, "shortest_Å": 2.38, "mean_Å": 2.49}, "Ti": {"count": 3, "shortest_Å": 3.01, "mean_Å": 3.1}}, "charge_e": null, "moment_μB": 0.0}, "jump_Å": 2.58, "neighbours_left_behind": 6, "other_atoms_that_moved_over_1_Å": ["Al 1.5"], "band": [[0.0, 0.0], [0.1, 0.0], [0.2, 0.53], [0.2, -0.33], [0.6, -0.14], [1.4, -0.37], [1.9, -0.73], [1.9, -0.05], [2.0, 0.23], [2.5, 0.25], [2.6, -0.23]], "band's_warnings": ["neb_end_point"], "other_bands'_tops_eV": ["0.73", "0.86", "0.97", "0.90 (unfinished)"], "moved_with_spin": false, "rise_in_the_cell's_pressure_from_start_to_top_GPa": 0.0}, "notes_on_the_results": {"doubts": ["The motion across the top is chiefly that of other atoms, so the barrier of the hopping atom's own step may differ.", "Between its ends the band dips 0.5 eV below both, so the barrier isn't that of leaving the lowest state on the way."]}}, {"cell": 1, "in_r²SCAN": {"start's_distance_from_the_void_Å": 0.4, "at_the_start": {"neighbours": {"Al": {"count": 4, "shortest_Å": 2.45, "mean_Å": 2.57}, "C": {"count": 2, "shortest_Å": 2.08, "mean_Å": 2.27}, "Ti": {"count": 4, "shortest_Å": 2.48, "mean_Å": 2.63}}, "charge_e": null, "moment_μB": 0.0, "atoms_near": "C 0.37 1.56 1.33; Al 0.00 -0.06 -2.45; C -1.86 -0.29 -1.58; Ti -1.73 -1.77 -0.05; Al 1.97 -1.21 -1.00; Al -2.29 1.24 -0.17; Ti 2.10 0.15 1.56; Ti 0.39 2.53 -0.81; Al 0.85 -2.41 0.88; Ti -1.37 0.70 2.25; C 1.58 2.35 1.15; C -2.77 -0.60 1.26; C 0.75 1.81 -2.74; C 3.37 0.02 -0.18; C 1.11 -1.81 -2.65"}, "host_atoms_displaced_over_1_Å_at_the_start": {"Al": 1, "C": 4}, "estimated_change_at_a_relaxed_volume_eV": {"barrier": -0.07}, "at_the_top": {"neighbours": {"Al": {"count": 4, "shortest_Å": 2.34, "mean_Å": 2.54}, "C": {"count": 2, "shortest_Å": 2.31, "mean_Å": 2.42}, "Ti": {"count": 5, "shortest_Å": 2.45, "mean_Å": 2.94}}, "charge_e": null, "moment_μB": 0.0, "atoms_near": "C -0.47 1.65 1.54; Al -1.00 0.07 -2.12; Al 0.48 -1.97 -1.29; Ti 1.24 0.30 2.09; Al 0.10 -2.15 1.22; C 2.49 0.19 0.48; Ti -0.62 2.65 -0.54; Ti -2.39 -1.45 -0.07; Al 1.91 2.22 0.09; C 0.68 2.53 1.54; C -0.31 1.97 -2.42; C -2.93 0.09 -1.54; Ti 1.83 1.31 -2.43; Ti -2.19 0.89 2.39; C 1.39 -1.69 2.73; Al -3.30 1.30 0.07; Al 3.21 -0.99 -1.17"}, "moving_most_across_the_top": "the guest", "at_the_end": {"neighbours": {"Al": {"count": 6, "shortest_Å": 2.34, "mean_Å": 2.51}, "C": {"count": 1, "shortest_Å": 2.26, "mean_Å": 2.26}, "Ti": {"count": 3, "shortest_Å": 2.76, "mean_Å": 2.88}}, "charge_e": -3.78, "volume_Å³": 31.6, "moment_μB": 0.0}, "jump_Å": 2.88, "neighbours_left_behind": 6, "other_atoms_that_moved_over_1_Å": ["Al 1.9", "C 1.8", "Ti 1.1"], "band": [[0.0, 0.0], [0.2, 0.22], [0.3, 0.28], [0.4, 0.53], [0.5, 0.82], [1.0], [1.6, 0.92], [2.0, 0.4], [2.4, 0.06], [2.7, -0.09], [2.9, -0.19]], "other_bands'_tops_eV": ["1.09", "1.50 (unfinished)", "1.64 (unfinished)", "1.84 (unfinished)", "1.88 (unfinished)", "1.57 (unfinished)"], "moved_with_spin": false, "rise_in_the_cell's_pressure_from_start_to_top_GPa": 0.71}}, {"cell": 2, "top_over_the_element_eV": {"r²SCAN": -1.55, "PBEsol": -1.46, "RPBE": -1.33}, "in_r²SCAN": {"start's_distance_from_the_void_Å": 0.3, "at_the_start": {"neighbours": {"Al": {"count": 7, "shortest_Å": 2.37, "mean_Å": 2.62}, "Ti": {"count": 3, "shortest_Å": 2.6, "mean_Å": 2.73}}, "charge_e": null, "moment_μB": 0.0, "atoms_near": "Al -2.09 1.08 -0.29; Al 0.20 -1.82 1.67; Al 0.37 -2.14 -1.20; Al -0.75 0.63 2.35; Ti 1.78 0.23 -1.87; Al -2.09 -1.57 -0.07; C 2.23 1.43 -0.04; Ti 2.04 0.45 1.85; Al -1.24 -0.12 -2.51; Ti 0.61 2.64 0.71; Al -0.40 2.35 -1.91; Al 2.58 -1.88 0.19"}, "host_atoms_displaced_over_1_Å_at_the_start": {}, "rise_in_the_cell's_pressure_on_insertion_GPa": 0.67, "estimated_change_at_a_relaxed_volume_eV": {"solution_energy": -0.02, "barrier": 0.01}, "at_the_top": {"neighbours": {"Al": {"count": 7, "shortest_Å": 2.33, "mean_Å": 2.62}, "Ti": {"count": 2, "shortest_Å": 2.49, "mean_Å": 2.97}}, "charge_e": null, "moment_μB": 0.0, "atoms_near": "Al -1.97 1.22 0.23; Al 0.83 -2.29 -0.30; Ti 2.25 0.61 -0.87; Al -1.83 -1.48 0.82; Al -1.25 0.54 -2.33; Al 0.65 -1.41 2.27; Al -0.07 2.53 -1.12; Al -0.38 0.85 2.65; Al -1.33 -2.30 -1.70; C 2.73 1.85 0.79; Ti 1.07 2.94 1.45; Ti 0.90 -1.32 -3.20; Al 3.02 -1.67 0.99"}, "moving_most_across_the_top": "the guest", "at_the_end": {"neighbours": {"Al": {"count": 7, "shortest_Å": 2.32, "mean_Å": 2.61}, "Ti": {"count": 4, "shortest_Å": 2.82, "mean_Å": 2.96}}, "charge_e": null, "moment_μB": 0.0}, "jump_Å": 2.3, "neighbours_left_behind": 4, "other_atoms_that_moved_over_1_Å": ["Al 1.6"], "band": [[0.0, 0.0], [0.0, 0.1], [0.1, 0.05], [0.3, 0.18], [0.9, 0.5], [1.5, 0.25], [1.6, -0.06], [1.7, -0.03], [1.7, 0.13], [1.9, 0.22], [2.3, 0.23]], "band's_warnings": ["neb_end_point"], "other_bands'_tops_eV": ["0.65", "1.00 (unfinished)", "1.03 (unfinished)", "1.30 (unfinished)", "1.60 (unfinished)"], "moved_with_spin": false, "rise_in_the_cell's_pressure_from_start_to_top_GPa": -0.19}}, {"cell": 2, "top_over_the_element_eV": {"r²SCAN": -0.98, "PBEsol": -0.74, "RPBE": -0.83}, "in_r²SCAN": {"start's_distance_from_the_void_Å": 0.9, "at_the_start": {"neighbours": {"Al": {"count": 4, "shortest_Å": 2.3, "mean_Å": 2.51}, "C": {"count": 1, "shortest_Å": 2.18, "mean_Å": 2.18}, "Ti": {"count": 6, "shortest_Å": 2.48, "mean_Å": 2.87}}, "charge_e": null, "moment_μB": 0.0}, "host_atoms_displaced_over_1_Å_at_the_start": {}, "rise_in_the_cell's_pressure_on_insertion_GPa": 1.16, "estimated_change_at_a_relaxed_volume_eV": {"solution_energy": -0.05, "barrier": 0.01}, "at_the_top": {"neighbours": {"Al": {"count": 5, "shortest_Å": 2.34, "mean_Å": 2.52}, "C": {"count": 1, "shortest_Å": 2.5, "mean_Å": 2.5}, "Ti": {"count": 4, "shortest_Å": 2.68, "mean_Å": 2.95}}, "charge_e": null, "moment_μB": 0.0, "atoms_near": "Al -1.23 1.58 1.21; Al 1.71 0.51 -1.53; Al -1.15 1.29 -1.77; C -1.20 -2.17 0.29; Al 0.96 0.16 2.31; Ti -0.91 -1.52 -2.01; Ti 0.84 -2.60 0.75; Al 0.52 2.82 -0.56; Ti -1.41 -1.36 2.17; Al 2.61 1.69 0.80; C 0.63 -1.79 2.65; Ti 3.19 -0.90 0.41; C -0.96 -3.19 -0.67"}, "moving_most_across_the_top": "the guest", "at_the_end": {"neighbours": {"Al": {"count": 8, "shortest_Å": 2.61, "mean_Å": 2.72}, "Ti": {"count": 3, "shortest_Å": 2.69, "mean_Å": 2.96}}, "charge_e": null, "moment_μB": 0.0}, "jump_Å": 2.4, "neighbours_left_behind": 5, "other_atoms_that_moved_over_1_Å": ["Al 2.8", "Al 2.2"], "band": [[0.0, 0.0], [0.2, 0.15], [0.7, 0.47], [1.1, 0.54], [1.5, 0.49], [1.7, 0.49], [1.9, 0.49], [2.1, 0.27], [2.2, 0.1], [2.4, 0.05]], "other_bands'_tops_eV": ["0.54", "1.12", "1.60", "1.12 (unfinished)", "1.15 (unfinished)"], "moved_with_spin": false, "rise_in_the_cell's_pressure_from_start_to_top_GPa": -0.08}}, {"cell": 3, "top_over_the_element_eV": {"r²SCAN": -1.26, "PBEsol": -1.31, "RPBE": -1.22}, "in_r²SCAN": {"start's_distance_from_the_void_Å": 1.7, "at_the_start": {"neighbours": {"Al": {"count": 6, "shortest_Å": 2.39, "mean_Å": 2.51}, "C": {"count": 1, "shortest_Å": 2.09, "mean_Å": 2.09}, "Ti": {"count": 1, "shortest_Å": 2.83, "mean_Å": 2.83}}, "charge_e": null, "moment_μB": 0.0}, "host_atoms_displaced_over_1_Å_at_the_start": {}, "rise_in_the_cell's_pressure_on_insertion_GPa": 0.59, "estimated_change_at_a_relaxed_volume_eV": {"solution_energy": -0.01, "barrier": -0.02}, "at_the_top": {"neighbours": {"Al": {"count": 7, "shortest_Å": 2.34, "mean_Å": 2.54}, "C": {"count": 1, "shortest_Å": 2.46, "mean_Å": 2.46}, "Ti": {"count": 1, "shortest_Å": 3.36, "mean_Å": 3.36}}, "charge_e": -3.74, "volume_Å³": 32.7, "moment_μB": 0.0, "atoms_near": "Al 1.38 1.87 -0.23; Al -0.44 -1.96 -1.25; Al -1.62 -0.29 1.75; C -0.87 2.30 0.15; Al 1.16 0.07 -2.31; Al 2.58 -0.51 0.34; Al 0.48 -2.20 1.42; Al 0.88 0.60 2.57; Al -3.05 -0.92 -0.49; Ti -2.83 1.76 0.37; C 0.09 3.35 0.32; Al -2.29 0.91 -2.48; C 3.05 1.04 1.60"}, "moving_most_across_the_top": "the guest", "at_the_end": {"neighbours": {"Al": {"count": 7, "shortest_Å": 2.32, "mean_Å": 2.51}, "Ti": {"count": 1, "shortest_Å": 3.18, "mean_Å": 3.18}}, "charge_e": null, "moment_μB": 0.0}, "jump_Å": 2.22, "neighbours_left_behind": 4, "other_atoms_that_moved_over_1_Å": [], "band": [[0.0, 0.0], [0.1, 0.19], [0.6, 0.37], [1.3, 0.67], [1.7, 0.57], [2.0, 0.58], [2.2, 0.59]], "band's_warnings": ["neb_end_point"], "other_bands'_tops_eV": ["0.67", "2.08 (unfinished)", "2.48 (unfinished)"], "moved_with_spin": false, "rise_in_the_cell's_pressure_from_start_to_top_GPa": 0.33}}, {"cell": 3, "top_over_the_element_eV": {"r²SCAN": 0.48, "PBEsol": 0.51, "RPBE": 0.51}, "in_r²SCAN": {"start's_distance_from_the_void_Å": 0.6, "at_the_start": {"neighbours": {"Al": {"count": 4, "shortest_Å": 2.53, "mean_Å": 2.61}, "C": {"count": 2, "shortest_Å": 1.98, "mean_Å": 2.05}, "Ti": {"count": 4, "shortest_Å": 2.4, "mean_Å": 2.61}}, "charge_e": null, "moment_μB": 0.0, "atoms_near": "C -1.14 0.15 -1.62; C -0.11 -0.19 2.10; Ti 0.13 1.98 1.36; Ti -0.57 -2.14 1.14; Al 1.81 -0.12 1.76; Al -2.27 -1.14 -0.62; Al 2.33 -0.30 -1.19; Al -2.00 1.69 -0.49; Ti 0.08 -1.59 -2.24; Ti 0.29 1.38 -2.44; C -1.25 -0.57 2.90; Al 1.84 -2.68 -0.33; C 1.44 -0.20 -3.07; Al 2.39 2.48 -0.82; C -1.43 -3.20 -0.75"}, "host_atoms_displaced_over_1_Å_at_the_start": {}, "rise_in_the_cell's_pressure_on_insertion_GPa": 1.93, "estimated_change_at_a_relaxed_volume_eV": {"solution_energy": -0.11, "barrier": 0.06}, "at_the_top": {"neighbours": {"Al": {"count": 4, "shortest_Å": 2.24, "mean_Å": 2.55}, "C": {"count": 1, "shortest_Å": 2.33, "mean_Å": 2.33}, "Ti": {"count": 6, "shortest_Å": 2.49, "mean_Å": 2.96}}, "charge_e": null, "moment_μB": 0.0, "atoms_near": "Al 1.31 -1.11 -1.43; Al 0.30 -0.35 2.28; C -2.16 0.17 -0.86; Ti -1.14 1.77 1.33; Al 1.03 2.41 -0.53; C 0.08 -0.18 -2.69; Ti -1.29 -1.54 -1.82; Ti -1.10 1.45 -2.10; C -1.70 -0.12 2.39; Al 0.46 -2.90 0.03; Ti -1.87 -2.00 1.45; Ti 2.54 -1.48 1.50; Ti 2.33 1.56 1.93; Al 3.34 0.59 -0.70; C 0.24 2.14 2.77"}, "moving_most_across_the_top": "the guest", "at_the_end": {"neighbours": {"Al": {"count": 5, "shortest_Å": 2.36, "mean_Å": 2.59}, "C": {"count": 1, "shortest_Å": 2.33, "mean_Å": 2.33}, "Ti": {"count": 5, "shortest_Å": 2.47, "mean_Å": 2.84}}, "charge_e": null, "moment_μB": 0.0}, "jump_Å": 2.94, "neighbours_left_behind": 6, "other_atoms_that_moved_over_1_Å": ["Al 1.2"], "band": [[0.0, 0.0], [0.7, 0.2], [1.0, 0.41], [1.4], [1.8, 0.47], [2.2, -0.04], [2.1, 0.16], [2.2, 0.63], [2.6, 0.46], [2.7, 0.2], [2.9, 0.06]], "band's_warnings": ["neb_end_point"], "other_bands'_tops_eV": ["0.75", "0.75", "0.75", "1.05", "0.89 (unfinished)"], "moved_with_spin": false, "rise_in_the_cell's_pressure_from_start_to_top_GPa": -0.63}}], "run_times": ["a search for paths on the learned potential PET-MAD-S 1.6 (111 atoms): 4,041 s on 16 vCPUs (AMD EPYC).", "r²SCAN relaxations and elastic bands in our DFT code, for a guest in a void, 13 runs (111 atoms): 39 to 72 s each on one H200.", "searches for saddles and their ends with a learned potential, and not DFT, 6 runs (111 atoms): 93 to 177 s each on one shared H100.", "searches for lower electronic states, and single points in r²SCAN, PBEsol and RPBE, in our DFT code, 9 runs (110 to 111 atoms): 23 to 101 s each on one H200.", "a search for paths on the learned potential PET-MAD-S 1.6 (111 atoms): 2,069 s on 4 vCPUs (AMD EPYC).", "r²SCAN relaxation of an element's crystal in our DFT code (1 atoms): 9 s on 8 vCPUs (AMD EPYC).", "PBEsol relaxation of an element's crystal in our DFT code (1 atoms): 7 s on 8 vCPUs (AMD EPYC).", "RPBE relaxation of an element's crystal in our DFT code (1 atoms): 9 s on 8 vCPUs (AMD EPYC)."]}